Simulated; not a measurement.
{"formula": "Rb2KTcO4", "space_group": "I-4", "property": "band gap", "method": {"name": "HSE06, without phonons or spin–orbit coupling, but for the values that name the coupling", "program": "dft", "known_error": "In our tests on 25 oxides of early transition metals to which it gave 2 to 4 eV, HSE06 missed the measured gap, mostly an edge of absorption, by 0.4 eV on average, and was usually too wide."}, "notes": ["HSE06's band edges were sought on its k-mesh, at points where the ground state's bands lie at or near their edges, and where its own levels pointed to a narrower gap. So a place that symmetry doesn't fix is usually taken from those bands, and is only rough.", "Coordinates of k are in the reciprocal axes of the conventional cell."], "values": {"band_gap_eV": 2.22, "gap_type": "indirect", "valence_top_at": "Γ", "conduction_bottom_at": "zone-boundary point k = (0, 0, 1)", "least_direct_gap_eV": 2.57, "least_direct_gap_at": "near k = (0, 0, 0.29)", "band_gap_with_spin_orbit_eV": 2.21}, "structure": {"cell": {"a": 6.395, "c": 7.863}, "sites": [["Rb", "2a", 0, 0, 0], ["Rb", "2c", 0, 0.5, 0.25], ["K", "2b", 0, 0, 0.5], ["Tc", "2d", 0, 0.5, 0.75], ["O", "8g", 0.1788, 0.2998, 0.6764]], "relaxed_in": "r²SCAN", "starting_structure": "a calculated one from the Alexandria database"}, "ground_state": {"method": "r²SCAN", "program": "dft", "energy_above_hull_meV_per_atom": 21, "band_gap_eV": 1.08, "magnetic_order": "none"}, "notes_on_the_results": {"notes": ["The gap with spin–orbit coupling is HSE06's, less the 0.01 eV that the coupling takes from the gap in r²SCAN on this structure."]}, "run_times": {"this_property": ["HSE06 single point with band energies (8 atoms, 108 k-points, bands at 4 k-points): 32 s on 16 vCPUs (Intel Xeon).", "r²SCAN+SOC single point with band energies (8 atoms, 4×4×4 k-mesh, with a search for the band edges over many further k-points): 10 s on 16 vCPUs (Intel Xeon).", "Together these used 11 vCPU-minutes.", "Of these, the runs added for a study of the band edges with spin–orbit coupling (methods run: r²SCAN+SOC) used 2.7 vCPU-minutes.", "A calculation may also rest on runs that weren't added for it."]}}